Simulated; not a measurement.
{"formula": "AuSbO3", "space_group": "C2/m", "property": "Seebeck coefficient against doping and temperature", "of": {"carriers": "holes"}, "method": {"name": "Boltzmann equation at a constant relaxation time, on HSE06's bands with spin–orbit coupling, as our own script fitted them to its levels and r²SCAN's", "program": "The DFT code and BoltzTraP2 26.3.1", "known_error": "In our tests on five undoped semimetals at 300 K, it had the wrong sign in two, and missed the measured coefficients by 8 to 79 μV/K, while it gave another, Fe₂VAl, a false gap of about 1 eV. In later tests with the DFT code on ScAs and WSi₂, whose bands overlap by over 1 eV, it had the right signs, and missed their small coefficients by up to 7 μV/K. In our tests on 16 doped crystals with gaps under 1 eV in r²SCAN, it missed 66 measured coefficients by 20 μV/K in the median, and nine in ten by under 70."}, "notes": ["BoltzTraP2 interpolated the bands from 183 k-points that symmetry leaves distinct, and misses further points near the edges by about 1 meV.", "The undoped values hang on the gap, and the coefficient above all on the assumption that electrons and holes have the same relaxation time. At 300 K they hold only for a perfect crystal, since a real one's defects can outnumber so few carriers.", "Each mass is that of one parabolic band with as many holes and the same conductivity or Seebeck coefficient. Those are of the holes alone, and count the undoped crystal's own among them.", "The values without an axis are for grains of all orientations side by side. In so low a symmetry the axes are the conductivity's principal ones, which are found anew at each doping and temperature.", "While one sign of carrier conducts, the coefficient depends on how the relaxation time changes with energy, and not on its length. The second set of values has scattering in proportion to the density of states, which in doped crystals missed measurements by more, nearly always falling short, and sometimes had the wrong sign.", "The highest power factor is sought among the dopings of 10¹⁷ to 10²¹ per cm³ that give the coefficient the carriers' own sign, and leave the Fermi level within 0.5 eV of the gap.", "Doping only moves the Fermi level in the static crystal's bands, which is crude at 10²¹ per cm³. Phonon drag and polarons are left out, and whether the crystal can be so doped or so heated isn't calculated."], "caution": "Some of these results are doubtful; see the notes after them.", "values": {"net_doping_per_cm3": [1e+18, 1e+19, 1e+20, 1e+21], "seebeck_coefficient_microvolt_per_K": {"300 K": [490, 294, 122, 33], "600 K": [220, 379, 199, 65], "900 K": [-86, 214, 247, 94]}, "seebeck_coefficient_with_scattering_by_density_of_states_microvolt_per_K": {"300 K": [440, 246, 83, 8], "600 K": [-117, 309, 148, 27], "900 K": [-254, -51, 182, 50]}, "seebeck_coefficient_by_axis_microvolt_per_K": {"best conducting": {"300 K": [492, 297, 125, 37], "600 K": [308, 386, 203, 73], "900 K": [-41, 283, 255, 104]}, "second": {"300 K": [489, 293, 119, 34], "600 K": [228, 376, 196, 66], "900 K": [-150, 217, 244, 93]}, "third": {"300 K": [488, 292, 121, 21], "600 K": [59, 368, 194, 41], "900 K": [-80, 79, 230, 60]}}, "conductivity_over_relaxation_time_1e18_per_ohm_m_s": {"300 K": [0.03, 0.3, 2.8, 24], "600 K": [0.049, 0.28, 2.7, 23], "900 K": [0.35, 0.4, 2.6, 22]}, "conductivity_over_relaxation_time_by_axis_1e18_per_ohm_m_s": {"best conducting": {"300 K": [0.043, 0.43, 4.2, 38], "600 K": [0.066, 0.42, 4.1, 38], "900 K": [0.42, 0.56, 4.0, 37]}, "second": {"300 K": [0.027, 0.27, 2.6, 20], "600 K": [0.043, 0.25, 2.4, 20], "900 K": [0.33, 0.35, 2.3, 19]}, "third": {"300 K": [0.019, 0.19, 1.8, 13], "600 K": [0.038, 0.17, 1.7, 12], "900 K": [0.3, 0.29, 1.5, 11]}}, "undoped_seebeck_coefficient_microvolt_per_K": {"300 K": -294, "600 K": -164, "900 K": -124}, "undoped_seebeck_coefficient_with_scattering_by_density_of_states_microvolt_per_K": {"300 K": -628, "600 K": -355, "900 K": -265}, "undoped_seebeck_coefficient_by_axis_microvolt_per_K": {"best conducting": {"300 K": -271, "600 K": -144, "900 K": -103}, "second": {"300 K": -346, "600 K": -200, "900 K": -156}, "third": {"300 K": -271, "600 K": -154, "900 K": -118}}, "undoped_conductivity_over_relaxation_time_1e18_per_ohm_m_s": {"300 K": 0.00024, "600 K": 0.048, "900 K": 0.36}, "undoped_conductivity_over_relaxation_time_by_axis_1e18_per_ohm_m_s": {"best conducting": {"300 K": 0.00029, "600 K": 0.059, "900 K": 0.44}, "second": {"300 K": 0.00022, "600 K": 0.045, "900 K": 0.34}, "third": {"300 K": 0.00021, "600 K": 0.042, "900 K": 0.31}}, "undoped_carriers_of_each_sign_per_cm3": {"300 K": 2500000000000000.0, "600 K": 5.4e+17, "900 K": 4.2e+18}, "fermi_level_below_the_valence_band_top_eV": {"300 K": [-0.08, -0.02, 0.07, 0.32], "600 K": [-0.21, -0.1, 0.04, 0.31], "900 K": [-0.26, -0.19, -0.01, 0.29]}, "conductivity_mass_in_electron_masses": {"300 K": [0.95, 0.95, 0.99, 1.2], "600 K": [1.0, 1.0, 1.0, 1.2], "900 K": [1.1, 1.1, 1.1, 1.3]}, "seebeck_mass_in_electron_masses": {"300 K": [0.98, 0.97, 1.0, 1.1], "600 K": [1.0, 1.0, 1.0, 1.1], "900 K": [1.0, 1.0, 1.1, 1.1]}, "highest_power_factor_over_relaxation_time_1e10_W_per_m_K2_s": {"300 K": 4.3, "600 K": 12, "900 K": 21}, "doping_at_that_power_factor_per_cm3": {"300 K": 9e+19, "600 K": 3e+20, "900 K": 5e+20}, "seebeck_coefficient_at_that_power_factor_microvolt_per_K": {"300 K": 127, "600 K": 130, "900 K": 138}, "gap_of_these_bands_eV": 0.44}, "structure": {"cell": {"a": 5.394, "b": 9.218, "c": 6.471, "beta": 105.76}, "sites": [["Au", "4g", 0, 0.1813, 0], ["Sb", "4h", 0, 0.34, 0.5], ["O", "4i", 0.4458, 0, 0.6832], ["O", "8j", 0.1294, 0.1893, 0.329]], "relaxed_in": "r²SCAN", "starting_structure": "a calculated one from the Open Quantum Materials Database"}, "ground_state": {"method": "r²SCAN", "program": "dft", "energy_above_hull_meV_per_atom": 40, "magnetic_order": "none"}, "notes_on_the_results": {"notes": ["The bands are r²SCAN's, corrected by a fit to HSE06's own levels at 42 k-points. Near the edges the fit misses a point that is left out of it by about 7 meV, on average.", "The bands have a gap of 0.44 eV, against an overlap of 0.03 eV in r²SCAN with spin–orbit coupling. HSE06 was made self-consistent on a thin k-mesh, which can widen a narrow gap by about 0.05 eV.", "Within 0.3 eV of their top, the valence bands have maxima at Γ (one valley).", "If the real crystal has a gap, even HSE06 may leave it too narrow or closed, since the structure was relaxed without one, which can move the bonds that set it.", "The undoped crystal's own electrons and holes change the coefficient by 10 μV/K or more up to 10¹⁸ per cm³ at 600 K and up to 10¹⁹ at 900 K, and the second set's often at heavier doping and lower temperature too. Those values, of which some even have their sign reversed, hang on the gap, and on giving electrons and holes the same relaxation time.", "The remaining notes are on the crystal's structure and ground state.", "The ground state's bands, in r²SCAN, touch or overlap only slightly, and that functional can close a real gap."]}, "run_times": {"this_property": ["r²SCAN+SOC single point with band energies, 6 runs (10 atoms, 360 k-points): from 17 s (bands at 7 k-points) to 67 s (bands at 137 k-points) on 16 vCPUs, summing to 3.6 min.", "Gaussian-process model of a hybrid's correction to the bands, 3 runs: 1 s each on 4 vCPUs (Intel Xeon), summing to 3 s.", "HSE06+SOC single point with band energies, 2 runs (10 atoms, 3×3×3 k-mesh, light settings): 65 s (bands at 14 k-points) and 3.0 min (bands at 18 k-points) on 16 vCPUs (Intel Xeon).", "BoltzTraP2, band interpolation and Boltzmann transport (10 atoms, 2 bands, 183 irreducible k-points): 11 s on 4 vCPUs (Intel Xeon).", "BoltzTraP2, band interpolation and search for valleys (10 atoms, 2 bands, 183 irreducible k-points): 10 s on 4 vCPUs (Intel Xeon).", "Together these used 2.1 vCPU-hours."]}}